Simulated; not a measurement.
{"formula": "SrZrO3", "space_group": "Pnma", "property": "the gap and the moments in HISS, a hybrid with two range separations", "method": {"name": "a middle-range hybrid, starting from the crystal as relaxed in r²SCAN", "program": "dft", "run_in": "HISS", "in_general": "HISS has exact exchange only at middle range (Lucero et al., 2012). Spin–orbit coupling and zero-point motion are left out. Allowing for those, in our tests it usually beat HSE06 in main-group semiconductors above 1.5 eV (tetrahedral ones mostly within 0.3), copper and silver halides, and wide-gap ionic crystals, though there it stays too narrow. Narrower gaps were too wide, and transition-metal oxides' by up to 3 eV. The DFT code gives the levels and the moments, and our own scripts find the band edges among them.", "caveats": ["The authors of HISS fitted its three parameters partly to the band gaps of a small set of solids, and this crystal may have been among them."]}, "notes": ["The DFT code calculated the crystal as relaxed in r²SCAN, with no atom moved, in HISS, which has exact exchange only at middle range, on PBE: at most 36%, where two electrons are 0.8 Å apart, and none where they meet or are far apart."], "structure": {"cell": {"a": 5.839, "b": 8.209, "c": 5.794}, "sites": [["Sr", "4c", 0.0303, 0.25, 0.4933], ["Zr", "4a", 0, 0, 0], ["O", "4c", 0.4814, 0.25, 0.5744], ["O", "8d", 0.2147, 0.5393, 0.7145]], "relaxed_in": "r²SCAN", "starting_structure": "a measured one from the Crystallography Open Database"}, "values": {"band_gap_by_HISS_in_eV": 6.16, "excess_of_the_least_direct_gap_over_the_band_gap_by_HISS_in_eV": 0.04}, "notes_on_the_results": {"notes": ["Band gap (HISS): 6.16 eV, indirect, from the zone-boundary point k = (0.5, 0, 0.5) to Γ. The least direct gap is 6.20 eV, at Γ. r²SCAN's own gap is 4.29 eV, from a point near k = (0, 0.08, 0.12) to Γ, and its least direct gap is 4.31 eV. Here k is in the reciprocal axes of the conventional cell."]}, "run_times": {"this_calculation": ["HISS single point with band energies (20 atoms, 24 k-points, bands at 7 k-points): 2.2 min on 16 vCPUs (AMD EPYC)."]}}